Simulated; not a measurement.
{"formula": "BiPS4", "space_group": "Ibca", "property": "an insulator's band gap by Slater's half-occupation idea, a semilocal stand-in for GW", "method": {"name": "the DFT-1/2 method, starting from the crystal as relaxed in r²SCAN+rVV10", "program": "VASP 6.6.1; Quantum ESPRESSO 7.5 for the free atoms' tabulated potentials", "run_in": "PBEsol-1/2", "in_general": "Ferreira, Marques and Teles's method (2008) adds to PBEsol the change in an atom's potential on losing half an electron, cut off to give the widest gap. It is self-consistent, without spin–orbit coupling. Against Tran and Blaha's measured gaps (2017), ours average 0.3 eV too wide for 32 semiconductors (at worst 1.0), and too narrow for five wide-gap oxides (0.5), seven wide-gap halides (1.0), and copper(I) oxide and halides (0.9). Quantum ESPRESSO's atomic code gives that change in the potential, and VASP the levels. Our own scripts trim the change, add it to the PAW data, choose the shells and radii, and find the band edges.", "caveats": ["Its base functional and its rule for d shells were kept here partly because the alternatives overshot measured gaps further, and this crystal may have been among those compared."]}, "structure": {"cell": {"a": 11.058, "b": 10.6, "c": 19.535}, "sites": [["Bi", "8e", 0, 0.25, 0.1059], ["Bi", "8e", 0, 0.25, 0.3624], ["P", "8c", 0.0366, 0, 0.25], ["P", "8d", 0.25, 0.2814, 0], ["S", "16f", 0.0707, 0.0046, 0.6646], ["S", "16f", 0.0958, 0.1108, 0.4964], ["S", "16f", 0.1409, 0.1584, 0.2578], ["S", "16f", 0.2404, 0.1738, 0.0864]], "relaxed_in": "r²SCAN+rVV10", "starting_structure": "a measured one from the Crystallography Open Database"}, "values": {"band_gap_in_PBEsol-1/2_in_eV": 2.65, "excess_of_the_least_direct_gap_over_the_band_gap_in_PBEsol-1/2_in_eV": 0.01}, "notes_on_the_results": {"notes": ["Band gap in PBEsol-1/2, by VASP, on the structure that r²SCAN+rVV10 gave: 2.65 eV, indirect, from a point near k = (0.15, 0, 1) to the zone-boundary point k = (0, 0, 1). At their nearest, the two edges' k-points lie 0.09 Å⁻¹ apart. The least direct gap is 2.66 eV, at the zone-boundary point k = (0, 0, 1). Here k is in the reciprocal axes of the conventional cell.", "In plain PBEsol, the valence top's projection on the atoms' orbitals is 96% S p. Half an electron was taken from S 3p.", "The radius was scanned on a coarser k-mesh, where plain PBEsol gives a gap of 1.41 eV. With S 3p's potential cut off at 1.57, 1.83 and 2.14 Å, the gap is 2.50, 2.65 and 2.48 eV, so 1.83 Å was taken.", "With the correction, the projection is 97% S p at the valence top, and 51% Bi p and 17% S p at the conduction bottom. Spin–orbit coupling, which is left out, would lower a bottom of Bi p and narrow the gap.", "Band gap in r²SCAN+rVV10 itself, by our DFT code in the ground state: 1.78 eV, direct, at the zone-boundary point k = (0, 0, 1)."]}, "run_times": {"this_calculation": ["VASP, PBEsol-1/2 ground state and band-edge search, with the coarser runs that choose the correction (48 atoms, 12 k-points): 93 min on 16 vCPUs (AMD EPYC)."]}}